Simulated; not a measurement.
{"fragment": "SiH2Cl2", "formula": "SiH2Cl2", "face": "Mo(111)", "about": "Part of a network of reactions for the thermal atomic layer deposition of Mo on itself. The slab was cut from the crystal at rev-vdW-DF2's lattice (a = 3.149 Å), and is 9.7 Å thick, with its lowest 50% of atoms held. In rev-vdW-DF2 its surface energy is 8% above that of the lowest face that was tried, (110). In rev-vdW-DF2's tests of this slab with Cl, CO and an adatom, a finer k-mesh than the energies' moved an energy of adsorption by up to 0.03 eV (1.5%), a wider cell (where the site was the same) by 0.010 eV (0.6%), and more held layers by 0.06 eV (3.7%), where the percentages are of those energies' mean size.", "method": "Plane-wave PAW DFT. rev-vdW-DF2 made the structures and vibrations, from starts that learned potentials proposed, and r²SCAN+rVV10, optB88-vdW and RPBE are single points on those structures. optB88-vdW is close kin to rev-vdW-DF2, so their agreement shows little, and RPBE has no dispersion, so it binds large fragments too weakly. A star marks what is adsorbed. Each fragment is alone in its cell on a clean face, where a film that grows is crowded and rough. Energies are electronic, with no zero-point energy unless they say so. The slab is Mo84, with its lowest 42 atoms held, in a cell of 1.20 nm² by 25 Å, with a dipole correction. Its k-mesh is 2×2 shifted for structures and 3×3 shifted for energies, which are extrapolated from a Gaussian smearing of 0.2 eV. Each energy had a search for lower electronic states. rev-vdW-DF2's also tested for a magnet, and the other methods have spin only where it found one. Free molecules and solids were relaxed in rev-vdW-DF2 too, in cells and meshes of their own, and each method has one cutoff for them and the slab. Atoms count as bonded within 1.22 times the sum of their covalent radii plus 0.1 Å, and hollows of different stacking aren't told apart. Wavenumbers are with the slab held still, so by the reduced mass the stretch of a bond to one of its atoms is too low, by up to about half where that atom is much the lighter.", "search": "The learned potential PET-MAD relaxed 112 starts, which were made by bringing the free molecule down onto the face, and as that could put its centre on the slab, 48 more that were docked. It then tried 64 changes to the lowest. Another learned potential relaxed 144 more starts. DFT relaxed 3 of the proposed structures.", "known_errors": ["Against 9 binding energies of H, O and small molecules on Ru, Rh and Ir, derived from measurements, the mean absolute error was 0.33 eV (29% of the mean size) in rev-vdW-DF2, 0.49 (43%) in r²SCAN+rVV10, 0.33 (29%) in optB88-vdW and 0.29 (25%) in RPBE. In rev-vdW-DF2, all of them were too strong. RPBE's error is mostly that of NH₃ and two alkanes, which it binds too weakly or not at all. In rev-vdW-DF2, 7 differences between them of over 0.2 eV (0.61 on average) were 25% off, and 100% had the right sign. So rev-vdW-DF2 missed our pass mark (0.2 eV and 25%, with differences under 50% off and 85% right in sign). Trends between faces are barely tested. No measured case had a halogen, a precursor or a large ligand, or was on Mo or a compound.", "A random 75 early fragments were searched again, about three times as hard and from another seed. In rev-vdW-DF2 that found a state over 0.1 eV lower (3% of a mean formation energy) in 6 of them, by at most 0.8 eV. The larger ones among them had had about 50 to 65 starts on PET-MAD, where later ones have 112."], "first_starts_that_became_something_else_on_PET-MAD": {"SiH* + 2 Cl* + H*": 41, "2 Cl* + 2 H* + Si*": 20, "SiHCl2* + H*": 20, "SiH2Cl* + Cl*": 7, "others": 3}, "adsorption_energy_eV": {"reaction": "SiH2Cl2(g) → SiH2Cl2*", "rev-vdW-DF2": -2.0, "r²SCAN+rVV10": -2.24, "optB88-vdW": -1.95, "RPBE": -1.14, "range": "1.10 eV, 60% of their mean size (0.29 eV without RPBE)", "signs": "agree"}, "formation_energy_eV": {"reaction": "2 HCl(g) + SiH4(g) → SiH2Cl2* + 2 H2(g)", "rev-vdW-DF2": -3.59, "r²SCAN+rVV10": -3.91, "optB88-vdW": -3.6, "RPBE": -2.57, "range": "1.34 eV, 39% of their mean size (0.32 eV without RPBE)", "signs": "agree"}, "desorption": {"about": "Whole, by detailed balance with an ideal gas, assuming that every collision sticks with no barrier, on 15 sites a nm². It may react sooner. The adsorbate's atoms vibrate harmonically on a rigid slab, with imaginary modes and those under 50 cm⁻¹ raised to that, which understates the entropy of what is loosely bound.", "°C": [200, 300, 400], "rev-vdW-DF2_zero_point_change_on_adsorbing_eV": -0.06, "free_energy_of_adsorption_at_10_Pa_eV": {"rev-vdW-DF2": [-0.82, -0.57, -0.32], "r²SCAN+rVV10": [-1.06, -0.81, -0.56], "optB88-vdW": [-0.77, -0.52, -0.27], "RPBE": [0.04, 0.3, 0.54]}, "log10_rate_constant_per_s": {"rev-vdW-DF2": [-4.8, -1.1, 1.4], "r²SCAN+rVV10": [-7.4, -3.2, -0.4], "optB88-vdW": [-4.3, -0.7, 1.8], "RPBE": [4.4, 6.5, 7.9], "range": [11.8, 9.7, 8.3], "range_without_RPBE": [3.1, 2.5, 2.2]}}, "in_rev-vdW-DF2": {"bonded": "Si to 3 Mo; H to 1 Mo (×2); Cl to 1 Mo", "bonds_to_the_slab_Å": {"Si2–Mo(s)": [2.49, 2.79, 2.82], "H3–Mo(s)": [1.87], "H4–Mo(s)": [1.87], "Cl5–Mo(s)": [2.58]}, "own_bonds_Å": {"Cl1–Si2": 2.11, "Si2–H3": 1.73, "Si2–H4": 1.74, "Si2–Cl5": 2.25}, "bader_charge_e": -0.85, "bader_charges_e": {"Cl1": -0.73, "Si2": 1.62, "H3": -0.53, "H4": -0.52, "Cl5": -0.68}, "work_function_eV": {"clean": 4.27, "with_it": 4.75}, "d_band_centre_of_the_bonded_atoms_when_clean_eV": -0.12, "largest_move_of_a_slab_atom_Å": 0.11, "wavenumbers_cm-1": "45 47 82 88 159 193 208 325 484 640 655 957 1040 1362 1384", "structure_Å": "Cl1 0.00 0.00 3.25; Si2 0.46 -1.25 1.62; H3 2.07 -0.65 1.76; H4 -1.17 -1.83 1.75; Cl5 1.15 -3.21 2.48; Mo(s) 0.67 -1.77 -0.81; Mo(s) -1.89 -1.31 0.10; Mo(s) 2.38 0.16 0.10; Mo(s) 1.50 -4.17 0.11"}, "doubts": ["Some of these results are doubtful; see the notes after them."], "notes_on_the_results": {"doubts": ["In DFT 2 of its 3 starts didn't stay whole, and the lowest of those became SiH2Cl* + Cl*, so this minimum may be a high and short-lived one, whose energy is no guide to how strongly the face binds it."]}, "run_times": ["a search for a fragment's poses with the learned potential PET-MAD (89 atoms): 1,711 s on 16 vCPUs (Intel Xeon).", "relaxations with a learned potential, and not DFT (89 atoms): 26 s on one shared H100.", "rev-vdW-DF2 relaxation of a slab, 4 runs (84 to 89 atoms): 71 to 257 s each on 16 vCPUs (AMD EPYC, Intel Xeon).", "rev-vdW-DF2 single point on a slab, with a search for lower electronic states, 3 runs (84 to 89 atoms): 55 to 929 s each on 16 vCPUs (AMD EPYC, Intel Xeon).", "r²SCAN+rVV10 single point on a slab, with a search for lower electronic states, 2 runs (84 to 89 atoms): 183 to 266 s each on 16 vCPUs (AMD EPYC).", "optB88-vdW single point on a slab, with a search for lower electronic states, 2 runs (84 to 89 atoms): 81 to 266 s each on 16 vCPUs (Intel Xeon).", "RPBE single point on a slab, with a search for lower electronic states, 2 runs (84 to 89 atoms): 89 to 168 s each on 16 vCPUs (AMD EPYC, Intel Xeon).", "rev-vdW-DF2 force constants of an adsorbate by finite differences in the DFT code (89 atoms): 743 s on 16 vCPUs (Intel Xeon)."]}